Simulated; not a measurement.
{"film": "amorphous InGaZnO₄ (cooled at 270 K/ps)", "defect": "one added H", "method": "Plane-wave PAW DFT in VASP 6.6.1, with the potentials In_d, Ga_d_GW, Zn, O and H, at 450 eV, in a periodic amorphous cell of about 72 metal atoms, made self-consistent at the one k-point (¼, ¼, ¼). Each run begins with a rough one in PBEsol, which in a charged cell gives a BRMIX warning, as it starts from neutral atoms. Every run is a single point at a structure that r²SCAN relaxed in our DFT code, in a cell that a learned potential had quenched. A defect's structure is a minimum from a search about one site. It needn't be the lowest there, nor its charge the stable one. The cell has one defect for about 100 O, and a uniform background cancels any charge. Its O are matched to the perfect film's by the least movement, which also names any vacant site, and a distance from the defect is from the nearest of that site and its H. r²SCAN and LAK are meta-GGAs, and HSE06 is a screened hybrid. A shift is a core electron's binding energy, as XPS sees it, less its element's mean in the perfect cell. An initial-state shift has no hole, and is that of the depth of r²SCAN's 1s level, for the metals too. A shift with the hole comes from the cost in total energy of taking an electron from one atom's O 1s, In 3d, Ga 2p or Zn 2p shell and out of the cell, while the valence electrons relax, without spin, and the atoms and the other core electrons are held. That cost less the 1s level's depth is set against its mean over eight O, or two atoms of that metal, drawn at random from the perfect cell, and the difference is added to the initial-state shift. A defect's cell is aligned with the perfect one on the levels of the half of the atoms that lie furthest from the defect. The atoms described are any hydroxyl's O, the nearest metal to any H on metal and, where electrons are trapped, the nearby metal or pair of metals whose spheres gain most s electrons in r²SCAN. Beside an H, those must also match the metals that hold the electrons in our DFT code. If that leaves no O or no metal, the most changed one is added, which is that within 4 Å whose 1s level the defect moves most, up or down. In, Ga and Zn count as bonded to O within 2.65, 2.35 and 2.5 Å, and to H within 2.45, 2.2 and 2.25, and H to O within 1.3.", "film's_making": "The film is modelled by 8 cubic, periodic and stoichiometric cells of 168 atoms, with no surface and no hydrogen of their own. A learned potential cooled each from a melt, at 270 K/ps from 1,900 to 700 K, at no pressure. r²SCAN relaxed the cells to zero pressure, though a cube keeps a shear stress of about 1 GPa, and aged them: it put a vacancy (neutral, and +2) or a proton at each O, or a hydride beside each metal atom, relaxed, undid that and relaxed again, and kept any form that was over 0.04 eV lower with no O–O or metal–metal bond. A wider search can still find lower ones. A sputtered or ALD film isn't made so, and its structure may differ.", "known_errors": "An initial-state shift can have the wrong sign beside a defect: in our first 450 or so defects, r²SCAN's hole added 0.4 to 1.0 eV at a hydroxyl, and took 0.3 to 1.0 eV from a metal with trapped electrons, 0.2 ± 0.1 from a hydride's metal and 0.1 ± 0.2 from an O beside a vacancy. Beside a charged defect that was alone, with no free carriers, the shifts would be roughly 0.2 eV higher for each positive charge and lower for each negative one, which can be 100% of them, and that isn't added. The few drawn atoms leave the zero of the shifts with a hole unsure by about 0.04 eV, or 8% of a shift of 0.5 eV. In five defects' cells, a cutoff of 600 eV or four k-points moved r²SCAN's shifts by at most 0.01 eV, or 2% of their mean size. Between gases, such shifts were within about 5% of those of PySCF with all electrons, though each metal had only two or three gases. No larger cell was tried, and no second code has repeated a film.", "lab_check": "Against hydroxyls' measured O 1s shifts in eight crystalline hydroxides and oxyhydroxides, r²SCAN's were 14% (0.16 eV) off on average, mostly too small, which passes our bar of 25%. LAK's and HSE06's were 12% off. In amorphous InGaZnO₄, ZnGa₂O₄ and ZnAl₂O₄, seven separations of O 1s from a metal's line, less the same in that metal's own oxide, were 92% (0.23 eV) off in r²SCAN, which misses that bar, though the sources themselves scatter by 0.1 to 0.3 eV. The shifts of metal–metal bonds in GaSe and InSe had the right sign and were 33% too small, but are too few for a test. No shift at a vacancy or a hydride was checked.", "series": "XPS shifts: added H atoms in amorphous InGaZnO₄ (cooled at 270 K/ps)", "cell": {"name": "cell 8, site 125", "atoms_with_no_defect": "In24 Ga24 Zn24 O96", "side_Å": 12.96, "film's_density_g/cm³": 5.75}, "charge": "−1", "hydrogen_is": "a hydroxyl", "atoms_within_4_Å_of_the_defect_or_described_below,_by_their_numbers_in_this_cell,_xyz_in_Å": "H 168: 0.00 0.00 0.00; O 164: 0.32 -0.03 -0.93; O 165: -1.53 0.69 0.69; Ga 30: 1.99 0.81 -0.71; Ga 45: -1.63 1.16 -1.08; O 134: 2.10 0.34 1.06; Zn 68: -1.89 -1.11 1.09; Zn 70: -0.32 -1.86 -1.70; O 125: -1.46 -2.44 -0.22; O 84: -1.86 -0.32 -2.25; O 148: -0.59 -0.60 2.97; In 7: 1.46 -1.29 2.50; Zn 64: -1.32 1.27 2.60; O 160: -0.79 2.79 -1.65; In 20: 0.49 -3.27 0.73; O 138: 3.18 -0.26 -1.61; O 77: 2.25 2.48 -1.29; Zn 54: -0.58 -0.17 -3.86; O 109: 2.83 -2.54 0.92; O 95: 1.04 0.74 -3.71; O 72: 0.53 -1.84 -3.43", "about_this_form": ["Its H is bonded as at charge +1, and metals nearby trap the two further electrons. Except in Ga-rich films with no In, such forms nearly always lie over their site's form at +1 in HSE06, even with the Fermi level at the conduction edge.", "The film doesn't go back once this defect is undone, so its changes include a lasting rearrangement."], "atoms": [{"line": "O 1s of atom 164", "is": "a hydroxyl's O", "neighbours_(and_how_many_O_each_metal_has)": "Ga at 1.87 Å (4 O), Zn at 2.09 Å (5 O), Ga at 2.29 Å (5 O); H at 0.980 Å", "from_the_defect_Å": 0.98, "in_the_perfect_film": "Ga at 1.81 Å (4 O), Ga at 1.94 Å (5 O), Zn at 1.97 Å (5 O)", "moved_from_there_Å": 0.34, "initial-state_shift_in_r²SCAN_eV": 0.81, "of_which_the_change_from_the_perfect_film_eV": 1.18, "shift_with_the_hole_eV": {"r²SCAN": 1.67, "LAK": 1.77, "HSE06": 1.65}}, {"line": "In 3d of atom 20", "is": "a metal with a share of the trapped electrons", "neighbours": "O at 2.04, 2.14, 2.32 and 2.46 Å; nearest metal In at 2.84 Å", "from_the_defect_Å": 3.39, "in_the_perfect_film": "O at 2.06, 2.07, 2.16, 2.17, 2.50 and 2.52 Å; nearest metal Zn at 3.00 Å", "moved_from_there_Å": 2.25, "s_electrons_gained_in_r²SCAN": 0.17, "initial-state_shift_in_r²SCAN_eV": 0.18, "of_which_the_change_from_the_perfect_film_eV": 0.08, "shift_with_the_hole_eV": {"r²SCAN": -0.36, "LAK": -0.42, "HSE06": -0.43}}, {"line": "In 3d of atom 7", "is": "a metal with a share of the trapped electrons", "neighbours": "O at 2.09, 2.22, 2.27, 2.39 and 2.43 Å; nearest metal In at 2.84 Å", "from_the_defect_Å": 3.17, "in_the_perfect_film": "O at 2.07, 2.10, 2.12, 2.23 and 2.31 Å; nearest metal Ga at 3.02 Å", "moved_from_there_Å": 0.25, "s_electrons_gained_in_r²SCAN": 0.08, "initial-state_shift_in_r²SCAN_eV": 0.25, "of_which_the_change_from_the_perfect_film_eV": -0.05, "shift_with_the_hole_eV": {"r²SCAN": -0.23, "LAK": -0.3, "HSE06": -0.31}}], "other_atoms_within_4_Å": {"columns": "the atom (and its neighbours), its distance from the defect in Å, its initial-state shift in r²SCAN, and the change in that from the perfect film, in eV", "rows": ["O 165 (GaZn2) 1.82 -0.14 -0.01", "Ga 30 (4 O) 2.26 -0.26 0.17", "Ga 45 (5 O) 2.28 0.11 0.39", "O 134 (InGa2, was InGa2Zn) 2.37 -0.40 -0.05", "Zn 68 (4 O) 2.45 0.50 0.24", "Zn 70 (5 O) 2.54 0.18 0.56", "O 125 (InZn3) 2.86 0.33 0.16", "O 84 (Ga2Zn2) 2.94 0.30 0.45", "O 148 (InGaZn2) 3.09 0.18 -0.68", "Zn 64 (4 O) 3.18 -0.20 -0.74", "O 160 (InGa2) 3.34 0.18 0.12", "O 138 (InGaZn2) 3.57 0.06 0.11", "O 77 (InGaZn) 3.59 -0.23 -0.17", "Zn 54 (4 O) 3.91 0.17 0.07", "O 109 (In2GaZn, was InGaZn) 3.91 0.02 -0.02", "O 95 (In2Zn) 3.92 -0.74 -0.07", "O 72 (InZn3) 3.93 -0.05 0.28"]}, "initial-state_shifts_in_r²SCAN_of_the_cell's_95_O_other_than_a_hydroxyl's": {"mean_change_from_the_perfect_film_of_the_11_within_4_Å_eV": 0.01, "greatest_eV": {"here": 0.99, "at_the_same_sites_in_the_perfect_film": 0.92}, "number_over_+0.8_eV": {"here": 3, "at_the_same_sites_in_the_perfect_film": 5}}, "rough_addition_to_the_shifts_beside_the_defect_if_it_were_alone,_with_no_background_or_free_carriers,_as_a_point_charge_in_the_film's_calculated_static_permittivity_eV": -0.21, "mean_seconds_for_one_hole_on_16_vCPUs,_with_the_last_two_starting_from_r²SCAN's_orbitals": {"the start in PBEsol": 268, "r²SCAN": 416, "LAK": 492, "HSE06": 2670}, "run_times": ["r²SCAN ground state, with core levels and field gradients, in VASP, 2 runs (168 to 169 atoms): 754 to 765 s each on 16 vCPUs (AMD EPYC, Intel Xeon).", "single points with a core hole in r²SCAN, then LAK, then HSE06, in VASP, 3 runs (169 atoms): 3,044 to 4,759 s each on 16 vCPUs (AMD EPYC, Intel Xeon).", "LAK ground state, with core levels and field gradients, in VASP (169 atoms): 1,145 s on 16 vCPUs (AMD EPYC).", "HSE06 ground state, with core levels and field gradients, in VASP (169 atoms): 2,799 s on 16 vCPUs (Intel Xeon)."]}